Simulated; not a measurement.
{"formula": "RaEuBr4", "space_group": "C2/c", "property": "band gap", "method": {"name": "HSE06, without phonons or spin–orbit coupling, but for the values that name the coupling", "program": "our DFT code", "known_error": "In our tests on three rock-salt chalcogenides of divalent europium, HSE06's gap was 1 to 1.5 eV narrower than the measured one, and we have no test on its other compounds."}, "notes": ["With divalent europium this gap depends on the code: VASP's is usually about 0.3 eV narrower than our DFT code's.", "That is with the moments along c, and is only an estimate, since a magnet's band edges may be other states in the two methods.", "The remaining notes are on the crystal's structure and ground state.", "Nearly all the compounds of Ra from which the hull is built are copies of like elements' compounds, so a missing competing phase is likelier than usual.", "r²SCAN can make the volume of a compound of divalent Eu 5% too small.", "r²SCAN puts europium's filled 4f states too high, so the real gap may be much wider than r²SCAN's.", "r²SCAN+rVV10 can choose the wrong magnetic order, or give one to a crystal that really has none."], "caution": "The crystal's structure or ground state is in some doubt; see the notes after the results.", "values": {"band_gap_eV": 2.75, "gap_type": "direct", "valence_top_at": "Γ", "conduction_bottom_at": "Γ", "least_direct_gap_eV": 2.75, "band_gap_with_spin_orbit_eV": 2.45}, "structure": {"cell": {"a": 9.862, "b": 14.052, "c": 7.313, "beta": 123.18}, "sites": [["Ra", "4e", 0, 0.1359, 0.25], ["Eu", "4e", 0, 0.5064, 0.25], ["Br", "8f", 0.1082, 0.33, 0.5726], ["Br", "8f", 0.2091, 0.0625, 0.7784]], "relaxed_in": "r²SCAN+rVV10", "starting_structure": "a guess, made by putting other elements into a structure that a learned potential had relaxed, and scaling its cell"}, "ground_state": {"method": "r²SCAN+rVV10", "program": "our DFT code", "energy_above_hull_meV_per_atom": 51, "band_gap_eV": 0.62, "band_gap_with_spin_orbit_eV": 0.32, "magnetic_order": "ferromagnetic", "kind_of_order_is_decided_in_this_method": false}, "notes_on_the_results": {"notes": ["Both edges belong to the majority spin.", "The gap with spin–orbit coupling is HSE06's, less the 0.30 eV that the coupling takes from the gap in r²SCAN+rVV10 on this structure.", "The remaining notes are on the crystal's structure and ground state.", "The magnetic order is undecided, since the lowest states are too close to rank with confidence."]}, "run_times": {"this_property": ["Our DFT code, HSE06 single point with band energies (12 atoms, 3×3×3 k-mesh, bands at 6 k-points, spin-polarised): 50 s on 32 vCPUs (Intel Xeon)."]}}